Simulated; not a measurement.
{"material": "amorphous Zn₅₂Al₂₅Ge₁₅In₈ oxide", "nominal_atomic_percent": {"Al": 10.8, "Ge": 6.48, "In": 3.46, "O": 56.8, "Zn": 22.46}, "how_its_cells_were_made": "The learned potential PET-MAD-S 1.6 cooled 6 melts of about 99 atoms (starting temperature 3100 to 3600 K) at 67 to 79 K/ps, with its pressure corrected to DFT's, to 45% of their starting temperature, and then to 300 K in a few ps. VASP, in r²SCAN+rVV10 without spin, then relaxed each glass's atoms and volume at 0 K. Springs kept the hot anions from pairing. So fast a quench leaves more disorder than a real glass has, and the composition may really crystallise or unmix.", "cells": 6, "density": {"method": "The volume that VASP's r²SCAN+rVV10 gave after the learned potential's quench.", "known_error": "It was 4% from the measured density (root mean square) in 45 oxide glasses and dense films.", "g_per_cm3": 4.8}, "thermal_conductivity": {"method": "Calculated by the harmonic theory of Allen and Feldman, in r²SCAN+rVV10 without spin, by our plane-wave PAW DFT code. That relaxed each cell's atoms again at its volume, to 0.003 eV/Å, and found its force constants by perturbation theory, at 500 eV and Γ. They were interpolated to 4×4×4 wavevectors, with the long-ranged forces of the Born charges. A mode's diffusivity sums its couplings to the others by the heat flux, and we gave that sum's delta function a Gaussian's standard deviation of 1.1 to 1.2 meV, which is four spacings of the lower half of the modes. The modes have Bose–Einstein statistics, and the structure is frozen at every temperature. Anharmonicity, the long free paths of sound waves, any electrons' heat and a film's interfaces are left out.", "known_error": "It usually reads low, and it failed its check on films. For about 55 bulk oxide glasses at room temperature, it gave a median 0.8 of the measured value, and 0.65 to 1.1 for eight in ten. About a quarter of those were measured as diffusivities, which we multiplied by our own heat capacities. For 19 oxide and nitride films the median was 0.8 too, but that range was 0.5 to 1.6, and it predicted the changes between one laboratory's films no better than assuming none. In–Zn and In–Ga–Zn oxides read 0.45 to 0.75, and no oxide of Hf or Zr could be checked. Other temperatures are nearly unchecked, and the cold values can be much lower still, as Si₃N₄'s was at 100 K.", "numerical_tests": "In tests on three to fourteen oxide cells each, other k-points, a higher cutoff or HSE06 moved the value at 300 K by under 2%. Twice the atoms moved Al₂O₃'s by 2%, and SiO₂'s by −1 ± 8%. VASP's force constants, with our own sum, agreed within 3% in two cells.", "cautions": ["Some of these results are doubtful; see the notes after them."], "at_300_k_w_per_m_k": 0.753, "its_standard_error_over_the_cells": 0.01, "by_cell_at_300_k_w_per_m_k": {"1": 0.769, "2": 0.797, "3": 0.722, "4": 0.758, "5": 0.742, "6": 0.732}, "thermal_diffusivity_at_300_k_mm2_per_s": 0.3, "by_temperature_w_per_m_k": {"100 K": 0.428, "150 K": 0.559, "200 K": 0.648, "250 K": 0.709, "300 K": 0.753, "400 K": 0.808, "500 K": 0.84, "600 K": 0.858}, "notes_on_the_results": {"cautions": ["In cell 2, some interpolated modes away from Γ are imaginary, and are left out."]}}, "minimum_thermal_conductivity": {"method": "Cahill and Pohl's formula, for comparison, with the speeds of sound from Voigt's averages of VASP's r²SCAN+rVV10 elastic constants. For those a learned potential proposed how the ions follow a strain.", "known_error": "For about 75 oxides and nitrides, the value at 300 K was a median 1.0 times the measured one, and 0.7 to 1.6 for eight in ten. Such cells' Young's moduli average about a fifth under the measured ones, so the speeds are probably a tenth low.", "longitudinal_and_transverse_speeds_km_per_s": [5.4, 2.75], "at_300_k_w_per_m_k": 1.0, "at_high_temperature_w_per_m_k": 1.1}, "thermodynamics": {"method": "Our harmonic sums over the same r²SCAN+rVV10 modes of our DFT code, at constant volume.", "known_error": "They weren't checked against measurements. They leave out anharmonicity, expansion, the glass transition and the configurational entropy.", "heat_capacity_j_per_g_k": {"100 K": 0.227, "150 K": 0.331, "200 K": 0.413, "250 K": 0.475, "300 K": 0.523, "400 K": 0.586, "500 K": 0.623, "600 K": 0.645}, "vibrational_entropy_at_300_k_j_per_k_and_mole_of_atoms": 20.0, "zero_point_energy_mev_per_atom": 70.8}, "vibrations": {"method": "Our sums over the same harmonic r²SCAN+rVV10 modes and Allen–Feldman diffusivities of our DFT code, with the cells pooled. A participation ratio is 1 where all atoms share a mode's energy equally.", "known_error": "They weren't checked against measurements. In four cells of various glasses, VASP's wavenumbers agreed within about 5 cm⁻¹ (root mean square). So small a cell describes the lowest band poorly, and overstates a localised mode's participation ratio.", "columns": ["per cent of the modes", "their mean diffusivity in mm²/s", "per cent of the conductivity at 300 K", "their mean participation ratio at Γ", "per cent of the infrared intensity at Γ, by the Born charges of every cell"], "by_wavenumber_per_cm": {"0 to 100": [10.0, 0.528, 23.5, 0.24, 1.3], "100 to 200": [20.4, 0.379, 33.3, 0.34, 5.4], "200 to 300": [14.8, 0.285, 16.9, 0.39, 7.7], "300 to 400": [12.5, 0.229, 10.2, 0.35, 12.9], "400 to 500": [11.1, 0.188, 6.5, 0.26, 16.8], "500 to 600": [10.2, 0.175, 4.7, 0.21, 15.4], "600 to 700": [6.5, 0.126, 1.8, 0.15, 13.4], "700 to 800": [8.6, 0.144, 2.1, 0.14, 17.0], "800 to 900": [5.2, 0.147, 1.0, 0.1, 8.3], "900 to 1000": [0.7, 0.053, 0.0, 0.02, 1.6], "1000 to 1100": [0.1, 0.027, 0.0, 0.02, 0.2]}}, "dielectric_response": {"method": "Perturbation theory in r²SCAN+rVV10 by our DFT code, on a shifted 2×2×2 mesh, with the ions' part from the harmonic modes at Γ. One soft mode can dominate that part in a cell, so these are medians over every cell.", "known_error": "These weren't themselves checked against measurements. In 356 oxide cells both constants were a median 2% above those of a method in VASP, whose static constant erred by about 25% against measured oxides. That one was 1.6 to 1.8 times too high for five of nine films with much La or Zr, and only 0.4 to 0.6 of the four highest measured constants, those of Nb₂O₅, SrTa₂O₆, LaLuO₃ and a bismuth borate.", "electronic_dielectric_constant": 3.46, "static_dielectric_constant": 11.4, "mean_born_charges_e": {"Al": 2.71, "Ge": 3.34, "In": 3.17, "O": -1.92, "Zn": 2.1}}, "run_times": ["r²SCAN+rVV10 relaxation, perturbation theory with a field and Allen–Feldman sums in our DFT code, 6 runs (97 to 102 atoms): 472 to 713 s each on 16 vCPUs (AMD EPYC)."]}